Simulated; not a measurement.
{"property": "binding of a point defect to a dislocation", "host": "AlP", "host_structure": "zinc-blende", "dislocation": "30° Shockley partial", "burgers_vector": "1/6⟨112⟩, 2.24 Å long", "line": "⟨110⟩", "glide_plane": "{111}", "core": "P core", "form": "glide set, with its core atoms paired along the line", "defect": "C in place of Al", "series": ["Substitutes for Al, and its vacancy, at the 30° Shockley partial (P core) in AlP, by defect", "C in place of Al at the dislocations of AlP, by dislocation"], "definition": "The defect's energy in the perfect crystal less that at its best place found at the core, each over the same cell without it, so that a positive value means attraction. The defect is defined by the atoms added and removed, and may take any shape. The main value has the Fermi level at the middle of each method's own gap, and on each side the charge that HSE06 makes stable there, among those found. The cores' own bands keep their filling. The guest has left its site and is bonded to Al, as when it changes places with a neighbour, both at the core and in the perfect crystal. No start had the guest and that neighbour far apart, which may be lower still.", "cell": "A periodic cell of 576 atoms, 15.5 Å long along the line, has two straight dislocations of opposite sign, joined by a ribbon of intrinsic stacking fault. Each lies 19 Å from the nearest other, and the cell was strained to cancel its mean stress, except along the line. The two cores are chemically unlike, and can carry opposite charges, which shifts each one's electrostatic potential. One dislocation takes the defect.", "method": "Plane-wave PAW DFT in our DFT code, at 0 K, with no vibrations or spin–orbit coupling. Every run has a cutoff of 330 eV (the middle of its fade, and below the program's default for many elements) and Gaussian smearing of 0.01 eV. r²SCAN relaxed the structures, at its own lattice. The values in HSE06 and a dielectric-dependent r²SCAN hybrid (13.6% exact exchange, which is 1/ε∞ in r²SCAN) are single points on those. Each supercell's energy follows our DFT code's search for lower electronic states, magnetic ones included. The reference is a perfect supercell of 576 atoms with the same length along the line. Forces are under 0.02 eV/Å, at the k-point (¼, ¼, ¼). Charged cells have Kumagai and Oba's correction, with r²SCAN's static permittivity (a mean of 9.5), and the two cells are aligned by the potential at the atoms farthest from the cores. A charge counts only where our own test finds its carriers bound to the defect, and not spread through the cell or along a core. A carrier that only a hybrid's own relaxation would trap is missed.", "search": "At the core the learned potential PET-MAD made 67 relaxations, from unlike sites and from random leaps. At each charge of the main search another learned potential relaxed 47 starts. DFT relaxed 42 structures: the lowest of those and some sites picked for their strain or bonding, and at other charges its own lowest and some with a bond opened, and some in which the guest had changed places with a neighbour, on selected bonds only. The perfect crystal was searched likewise, with 19 in DFT, some from such a change of places.", "known_errors": "This kind of calculation missed its small check against measurements. In Si, r²SCAN binds neutral O 44% and neutral B 90% more strongly than measured, and neutral Au 53% more weakly, though measurements average over sites. A weaker check of sites, mostly against images of nitride alloys, passed with 9 of 10: in eight cases in GaN, AlN and diamond (four from one experiment) r²SCAN puts the solute on the observed side of the core, as its size alone would, and in GaN it picks the dislocation that gathers more Al, but not the one that gathers more Mg. Binding energies in other hosts, and the charge levels, are unchecked. In 15 repeats, a cell with 1.8 times the atoms changed r²SCAN's binding by 0.025 eV (3%) on average, and by up to 0.08 eV (20%) for a charged dopant in GaAs. In 5, a longer line changed it by 0.016 eV (1%) on average. In 29 random cases, two searches from different seeds, one twice as wide and neither with exchanges of atoms, gave main values within 0.05 eV in 25. For a vacancy and an interstitial in SiC they differed by 0.6 and 0.7 eV (19 and 66%). In 6 cases the energy at some charge differed by over 0.1 eV, so the other charges and the levels are less sure. On 67 bindings in 14 semiconductors, r²SCAN in VASP differed by 0.024 eV (2%) on average, and at most by 0.18 eV (43%), for Cu in InP. That leaves out five in which VASP ended in another spin state, and those in which it gave no value. In 58 tests of r²SCAN, PBEsol and RPBE on small cells, these settings gave forces within 0.5% of those at 600 eV with the default cores.", "doubts": ["A charged defect's binding here includes the electrostatic potential of a charged line, which depends on the distance to the other core, and in a real crystal on its screening.", "Some of these results are doubtful; see the notes after them."], "charge": {"at_the_core": 1, "in_the_perfect_crystal": 1}, "binding_energy_eV": {"r²SCAN": 0.77, "HSE06": 0.78, "dielectric-dependent r²SCAN hybrid": 0.8}, "agreement": "All find attraction. They span 0.03 eV, or 4% of their mean size.", "by_charge": {"+1": {"r²SCAN at the core": "1 P + 3 Al at 1.78–2.12 Å, 0.0 μB", "r²SCAN in the perfect crystal": "1 P + 3 Al at 1.81–2.13 Å, 0.0 μB", "binding_eV": {"r²SCAN": 0.77, "HSE06": 0.78}}, "0": {"r²SCAN at the core": "1 P + 3 Al at 1.79–2.09 Å, 1.0 μB", "r²SCAN in the perfect crystal": "1 P + 3 Al at 1.82–2.10 Å, 1.0 μB", "binding_eV": {"r²SCAN": 1.02, "HSE06": 1.05}}, "−1": {"r²SCAN at the core": "1 P + 3 Al at 1.81–2.07 Å, 0.0 μB", "r²SCAN in the perfect crystal": "1 P + 3 Al at 1.81–2.07 Å, 0.0 μB", "binding_eV": {"r²SCAN": 1.36, "HSE06": 1.49}}, "−2": {"r²SCAN at the core": "3 P at 1.80–1.85 Å, 1.0 μB, but not stable while the clean core is neutral, so the core itself may hold these carriers", "r²SCAN in the perfect crystal": "leaves electrons in a band"}, "−3": {"r²SCAN at the core": "3 P at 1.80–1.83 Å, 0.0 μB, but not stable while the clean core is neutral, so the core itself may hold these carriers", "r²SCAN in the perfect crystal": "leaves electrons in a band"}}, "charge_levels": {"about": "Transitions between the charges that count, in eV above the perfect crystal's valence edge, so with no shallow, hydrogen-like ones. HSE06 has only the charges that r²SCAN makes stable, or nearly so, in or near its gap, at the core or in the crystal. The core's are given only within the window in which the clean core stays neutral, as judged by the clean array's bands and by opening a bond to trap two carriers.", "r²SCAN": {"crystal's_gap": 1.92, "in_the_perfect_crystal": {"+1/0": 1.4, "0/−1": 1.74}, "window": [1.04, 1.38], "at_the_core": {"+1/0": 1.16}, "binding_eV_with_the_Fermi_level_at_the_window's_ends": [0.77, 0.99]}, "HSE06": {"crystal's_gap": 2.28, "in_the_perfect_crystal": {"+1/0": 1.78, "0/−1": 2.07}, "window": [1.08, 1.72], "at_the_core": {"+1/0": 1.52, "0/−1": 1.63}, "binding_eV_with_the_Fermi_level_at_the_window's_ends": [0.78, 1.08]}}, "by_place": {"about": "r²SCAN's binding at each unlike place that it relaxed, with the charge +1 there and in the perfect crystal. It leaves out 6 where the defect didn't hold that charge or the other dislocation changed, which may be lower. In the crystal the guest has changed places with a neighbour, so a place where it has kept its site is omitted, unless that is the best. Where the guest has left its site, x and y are its own, and the volume is that site's.", "columns": ["x from the core's middle (Å)", "y", "the clean site's volume (% over the crystal's)", "nearest atoms", "binding (eV)"], "rows": [[0.9, -4.0, -2.7, "1 P + 3 Al at 1.78–2.12 Å", 0.77], [3.2, -0.5, -1.7, "1 P + 3 Al at 1.78–2.13 Å", 0.5], [0.8, -3.8, 0.4, "1 P + 3 Al at 1.77–2.11 Å", 0.49], [0.8, -3.8, 1.0, "1 P + 3 Al at 1.79–2.13 Å", 0.41], [-1.1, -6.8, -2.7, "1 P + 3 Al at 1.80–2.14 Å", 0.32], [5.0, 2.4, -1.7, "1 P + 3 Al at 1.81–2.21 Å", -0.04]]}, "structures_in_r²SCAN": {"about": "Of the main states. Atoms are given in Å from the guest, with z along the line, and at the core y normal to {111}. The crystal's nearest neighbours are 2.37 Å apart. A Löwdin charge depends on its basis, and suits only a comparison of the two places.", "clean_core": {"period_ang": 7.75, "in_7.75_ang_of_line": {"rings_of_3_4_5_or_7_atoms": {"5": 3}, "atoms_without_their_four_usual_neighbours": {"P bonded to 3 Al and 1 P": 2}}, "shortest_and_longest_bonds_ang": {"Al–P": [2.32, 2.46], "P–P": [2.28, 2.28]}, "least_and_greatest_bond_angle_deg": [90, 125]}, "at_the_core": {"ang_from_the_core's_middle": 4.1, "side": "the extra half-plane's (compressed)", "clean_site's_Voronoi_volume_percent_over_the_crystal's": -2.7, "clean_site's_neighbours": {"P": 4}, "electron's_potential_energy_at_the_clean_site_over_the_far_atoms'_eV": 0.06, "nearest_atoms": "1 P + 3 Al at 1.78–2.12 Å", "ang_off_its_site": 2.16, "host_atoms_that_moved_over_0.3_bonds": 1, "Lowdin_charge_e": -0.96, "moment_added_to_the_cell_muB": 0.0, "charge_correction_eV": 0.08, "shape": "The guest has left its site and is bonded to Al, as when it changes places with a neighbour. The clean site is the one that it has left.", "atoms": ["C 0.00 0.00 0.00", "P 0.00 -1.78 0.01", "Al -1.02 0.85 -1.58", "Al -0.98 0.84 1.65", "Al 1.91 0.91 -0.15", "P 1.02 -2.70 1.81", "P 1.01 -2.71 -1.82", "P -2.08 -2.72 0.11", "P -1.05 3.20 1.16", "P -1.11 3.21 -1.10", "P 3.21 0.36 1.76", "P -3.31 0.30 -1.69", "P -0.10 0.42 -3.79", "P 3.22 0.35 -2.07", "P -0.10 0.42 3.84", "P -3.27 0.32 2.10", "P 2.13 3.34 -0.31"]}, "in_the_perfect_crystal": {"nearest_atoms": "1 P + 3 Al at 1.81–2.13 Å", "ang_off_its_site": 2.14, "host_atoms_that_moved_over_0.3_bonds": 1, "Lowdin_charge_e": -0.93, "moment_added_to_the_cell_muB": 0.0, "charge_correction_eV": 0.08, "shape": "The guest has left its site and is bonded to Al, as when it changes places with a neighbour.", "atoms": ["C 0.00 0.00 0.00", "P 0.00 -1.81 0.00", "Al 1.95 0.84 0.00", "Al -0.97 0.84 1.69", "Al -0.97 0.84 -1.69", "P -2.07 -2.81 0.00", "P 1.03 -2.80 -1.80", "P 1.03 -2.80 1.80", "P -3.29 0.24 -1.90", "P -3.29 0.24 1.91", "P 3.29 0.25 -1.90", "P 3.29 0.25 1.90", "P -0.01 0.25 -3.81", "P -0.01 0.25 3.81", "P -1.08 3.25 -1.88", "P -1.08 3.25 1.88", "P 2.17 3.26 0.00"]}}, "notes_on_the_results": {"doubts": ["In r²SCAN the clean cell would itself take up charge at that Fermi level, so the neutral line isn't the true reference there."]}, "run_times": ["r²SCAN relaxation of the host alone in the dipole's cell, with a search for lower electronic states, in our DFT code (576 atoms): 26 s on one H100.", "a search of a defect's sites and shapes, with the learned potential PET-MAD, 2 runs (576 atoms): 281 to 339 s each on 16 vCPUs (AMD EPYC 9755).", "r²SCAN relaxation of the defect in the dipole's cell, with a search for lower electronic states, in our DFT code, 42 runs (576 atoms): 25 to 132 s each on one H100.", "relaxations with a learned potential, and not DFT, 10 runs (576 atoms): 3 to 12 s each on one shared H100.", "r²SCAN relaxation of the host after the guest has left, in the dipole's cell, with a search for lower electronic states, in our DFT code, 7 runs (576 atoms): 26 to 41 s each on one H100.", "HSE06 single point of the defect in the dipole's cell, with a search for lower electronic states, in our DFT code, 5 runs (576 atoms): 45 to 49 s each on one H100.", "HSE06 single point of the host alone in the dipole's cell, with a search for lower electronic states, in our DFT code (576 atoms): 45 s on one H100.", "r²SCAN relaxation of carriers that the clean core traps, in the dipole's cell, with a search for lower electronic states, in our DFT code, 2 runs (576 atoms): 28 to 35 s each on one H100.", "HSE06 single point of carriers that the clean core traps, in the dipole's cell, with a search for lower electronic states, in our DFT code (576 atoms): 48 s on one H100.", "dielectric-dependent r²SCAN hybrid single point of the defect in the dipole's cell, with a search for lower electronic states, in our DFT code (576 atoms): 65 s on one H100.", "dielectric-dependent r²SCAN hybrid single point of the host alone in the dipole's cell, with a search for lower electronic states, in our DFT code (576 atoms): 65 s on one H100.", "r²SCAN relaxation of the host alone in the perfect supercell, with a search for lower electronic states, in our DFT code (576 atoms): 24 s on one H100.", "r²SCAN relaxation of the defect in the perfect supercell, with a search for lower electronic states, in our DFT code, 19 runs (576 atoms): 25 to 70 s each on one H100.", "HSE06 single point of the defect in the perfect supercell, with a search for lower electronic states, in our DFT code, 3 runs (576 atoms): 46 to 50 s each on one H100.", "HSE06 single point of the host alone in the perfect supercell, with a search for lower electronic states, in our DFT code (576 atoms): 44 s on one H100.", "dielectric-dependent r²SCAN hybrid single point of the defect in the perfect supercell, with a search for lower electronic states, in our DFT code (576 atoms): 69 s on one H100.", "dielectric-dependent r²SCAN hybrid single point of the host alone in the perfect supercell, with a search for lower electronic states, in our DFT code (576 atoms): 68 s on one H100."]}